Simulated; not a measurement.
{"formula": "Ba2YCu4O8", "space_group": "Cmmm", "property": "the elastic constants, and the bulk, shear and Young's moduli", "method": {"name": "small strains, starting from the crystal as relaxed in r²SCAN", "program": "our DFT code", "run_in": "r²SCAN", "as_run": ["Our DFT code strained the relaxed crystal, in r²SCAN."], "by_quantity": ["bulk modulus: r²SCAN, Hill's mean"], "in_general": "The cell is strained slightly along each independent direction, its atoms are relaxed, and the elastic constants are read from the stresses, in the ground state's own method and magnetic order. The moduli are Hill's means for a dense polycrystal at 0 K. They say how a perfect crystal gives at first, and nothing of when it yields or breaks. Our DFT code, VASP or ABINIT gives the forces and stresses, and our own scripts fit the constants to them. Outside our DFT code they also relax the atoms, and they correct VASP's stress for its cutoff.", "caveats": ["The ground state's runs didn't search the filling of the open d or f shell, so a state of lower energy, perhaps with a gap, may have been missed."]}, "notes": ["Our DFT code strained the relaxed crystal, in r²SCAN."], "caution": "Some of these results are doubtful; see the notes after them.", "values": {"bulk_modulus_in_GPa": 118, "shear_modulus_in_GPa": 50, "Young's_modulus_in_GPa": 132}, "structure": {"cell": {"a": 3.854, "b": 27.102, "c": 3.857}, "sites": [["Ba", "4i", 0, 0.1352, 0], ["Y", "2a", 0, 0, 0], ["Cu", "4j", 0, 0.2872, 0.5], ["Cu", "4j", 0, 0.4389, 0.5], ["O", "4i", 0, 0.4472, 0], ["O", "4j", 0, 0.0525, 0.5], ["O", "4j", 0, 0.2182, 0.5], ["O", "4j", 0, 0.3543, 0.5]], "relaxed_in": "r²SCAN", "starting_structure": "a measured one from the Crystallography Open Database"}, "notes_on_the_results": {"notes": ["Elastic constants in GPa (atoms relaxed under strains of about 2%, x along a and y in the plane of a and b, averaged over magnetic domains): C₁₁ = 285, C₁₂ = 78.6, C₁₃ = 112, C₂₂ = 154, C₂₃ = 56.3, C₃₃ = 196, C₄₄ = 18.0, C₅₅ = 83.5, C₆₆ = 59.2.", "A polycrystal, by Hill's mean: bulk modulus 118 GPa, shear modulus 50.3 GPa, Young's modulus 132 GPa, Poisson's ratio 0.31. The crystal is so anisotropic that the mean is only a rough guide, since Reuss's and Voigt's bounds put the shear modulus between 42.6 and 58.1 GPa.", "A strain moves atoms by up to 0.10 Å, so a constant may depend on the strain's size."]}, "run_times": {"this_calculation": ["Our DFT code, r²SCAN relaxation in a fixed cell for the elastic constants, 19 runs (30 atoms, 324 k-points, spin-polarised): from 4.9 min (6 steps) to 34 min (7 steps) on 16 vCPUs, summing to 4.0 h.", "Our DFT code, r²SCAN single point for the elastic constants (30 atoms, 324 k-points, spin-polarised): 88 s on 16 vCPUs (AMD EPYC).", "Together these used 65 vCPU-hours."]}}